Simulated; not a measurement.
{"formula": "Cu2ZnSnS4", "space_group": "I-4", "property": "point defect", "of": {"defect": "Li on Zn's site"}, "method": {"name": "HSE06 supercell at one k-point, with the atoms held where r²SCAN left them after a search in PBEsol, and corrected for its size", "program": "VASP 6.6.1, with our DFT code for the band gap and the permittivities, and pydefect 0.10.1 for the correction", "known_error": "Only two deep acceptors' levels were checked, which were 0.06 and 0.13 eV deeper than measured."}, "notes": ["Only the nearest neighbours are listed, so longer bonds may be left out.", "A shallow level's depth isn't the hybrid's own, since the model takes its mass and permittivity from the study in r²SCAN.", "The remaining notes are on the crystal's structure and ground state.", "r²SCAN puts Cu's and Ag's filled d levels too high, so such a compound's gap is typically 0.6 to 1.1 eV too narrow, and can close."], "caution": "Some of these results are doubtful; see the notes after them.", "values": {"host_band_gap_eV": 1.31, "stable_charges": [0, -1], "transition_levels": [{"charges": "0/-1", "above_valence_band_eV": 0.06, "below_conduction_band_eV": 1.25, "kind": "shallow acceptor"}]}, "structure": {"cell": {"a": 5.414, "c": 10.823}, "sites": [["Cu", "2a", 0, 0, 0], ["Cu", "2c", 0, 0.5, 0.25], ["Zn", "2b", 0, 0, 0.5], ["Sn", "2d", 0, 0.5, 0.75], ["S", "8g", 0.2422, 0.2642, 0.3791]], "relaxed_in": "r²SCAN", "starting_structure": "a measured one from the Crystallography Open Database"}, "ground_state": {"method": "r²SCAN", "program": "our DFT code", "energy_above_hull_meV_per_atom": 2, "magnetic_order": "none"}, "notes_on_the_results": {"notes": ["Charges from +1 to −1 were calculated, in a supercell of 48 atoms whose images lie 10.1 Å apart. There, at one mean-value k-point, away from Γ, VASP relaxed six defect structures with PBEsol, and then, with r²SCAN, the best at each charge that the defect held. A relaxation stops, often at its first step in the second functional, once it is predicted to gain under 4 meV more in the first or 8 meV in the second, and that gain is counted. One that runs out of steps may have up to 50 meV left. The size correction (after Kumagai and Oba) uses a static permittivity of 10.8 to 11.3 by axis, from our DFT code's perturbation theory with r²SCAN. That functional gives this crystal a direct gap of only 0.48 eV, so the permittivity is a rough one, from a coarse k-mesh that avoids the points of high symmetry.", "VASP then ran HSE06 on two of the defect's structures and on the perfect cell, with the atoms held. Those are the states that were stable in r²SCAN or might become so, and the hybrid hasn't tested any other charge. The valence-band top is the perfect cell's highest level, moved by r²SCAN's step from its k-point to the true top, and the gap of 1.3 eV is HSE06's by our DFT code. These values leave out spin–orbit coupling, which hardly changes the ground state's gap.", "As the Fermi level rises through the gap, the defect's charge goes from 0 to −1. (0/−1) is shallow: no deeper state of its hole was found, and a hydrogen-like model with a calculated band mass of 0.5 free-electron masses binds it by roughly 0.057 eV. No positive state was found to be stable in the gap.", "Counting from the valence-band top, the study from r²SCAN's energies, in the same gap, has (0/−1) shallow, about 0.057 eV from the valence-band top by a hydrogen-like model.", "At a charge of −1, it has 4 S at 2.38 Å, where Zn had 4 S at 2.34 Å.", "In HSE06 some of the charge is in a band at a charge of 0, so that state is left out.", "These further numbers aren't settled. A state at a charge of 0 isn't counted, since some of the charge is in a band. If it is counted, then by HSE06's own states, at 0 and −1, (0/−1) lies 0.18 eV above the valence-band top. The energy of so spread a hole depends on the cell. At its one k-point, the perfect crystal's highest filled level lies 0.16 eV below the valence-band top, and the hole gains up to 0.14 eV by exchange with itself."]}, "run_times": {"this_property": ["Our DFT code, HSE06 single point with band energies (8 atoms, 5×5×5 k-mesh, bands at 1 k-point): 61 s on 16 vCPUs (AMD EPYC).", "Our DFT code, r²SCAN single point with band energies (8 atoms, 128 k-points, bands at 4 k-points): 10 s on 4 vCPUs (AMD EPYC).", "Our DFT code, r²SCAN DFPT permittivity and Born charges with their ground state (8 atoms, 4×4×4 k-mesh): 4.4 min on 4 vCPUs (AMD EPYC).", "Our DFT code, r²SCAN DFPT Γ-point phonons with their ground state (8 atoms, 4×4×4 k-mesh): 4.3 min on 16 vCPUs (AMD EPYC).", "pydefect, finite-size charge corrections, 6 runs: 2 to 3 s each on 4 vCPUs (Intel Xeon), summing to 16 s.", "Its runs, timed or not, include those on the perfect crystal, and the semilocal search for the defect's structures."]}}